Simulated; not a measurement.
{"step": "Al(CH3CH(CH2)CH3)Cl2* → AlCl2* + CH3CH(CH2)CH3*", "abbreviations": {"CH3CH(CH2)CH3": "isobutyl, C4H9"}, "face": "NiAl(100)", "about": "Part of a network of reactions for the thermal atomic layer deposition of NiAl on itself. The slab was cut from the crystal at rev-vdW-DF2's lattice (a = 2.881 Å), and is 8.6 Å thick, with its lowest 57% of atoms held and Al outermost. In rev-vdW-DF2 its surface energy is 26% above that of the lowest face that was tried, (110), at chemical potentials midway between those of the film's equilibria with its two neighbouring solids. In rev-vdW-DF2's tests of this slab with Cl, CO and an adatom, a finer k-mesh than the energies' moved an energy of adsorption by up to 0.02 eV (1.4%), a wider cell (where the site was the same) by 0.007 eV (0.4%), and more held layers by 0.03 eV (1.9%), where the percentages are of those energies' mean size.", "method": "Plane-wave PAW DFT in our DFT code. rev-vdW-DF2 made the structures and vibrations, from starts that learned potentials proposed, and r²SCAN+rVV10, optB88-vdW and RPBE are single points on those structures. optB88-vdW is close kin to rev-vdW-DF2, so their agreement shows little, and RPBE has no dispersion, so it binds large fragments too weakly. A star marks what is adsorbed. Each fragment is alone in its cell on a clean face, where a film that grows is crowded and rough. Energies are electronic, with no zero-point energy unless they say so. The slab is Al48Ni36, with its lowest 48 atoms held, in a cell of 1.00 nm² by 27.5 Å, with a dipole correction. Its k-mesh is 2×2 shifted for structures and 3×3 shifted for energies, which are extrapolated from a Gaussian smearing of 0.2 eV. Each energy had a search for lower electronic states. rev-vdW-DF2's also tested for a magnet, and the other methods have spin only where it found one. Wavenumbers are with the slab held still, so by the reduced mass the stretch of a bond to one of its atoms is too low, by up to about half where that atom is much the lighter. Reactants and products are each at their lowest found, and apart, from runs that aren't among those timed here. Free molecules and solids were relaxed in rev-vdW-DF2 too, in cells and meshes of their own, and each method has one cutoff for them and the slab. Atoms count as bonded within 1.22 times the sum of their covalent radii plus 0.1 Å, and hollows of different stacking aren't told apart.", "search": "The learned potential PET-MAD began 18 scans and 40 guesses with the bonds half made, and refined the lowest, which it also tried at 24 other places. Another learned potential climbed from 32 copies of the lowest tops. A second search began from a low pose of Al(CH3CH(CH2)CH3)Cl2* that DFT had relaxed, and DFT also tried pulling that apart. DFT tried 3 of the lowest paths, and a lower one may exist. Moves between sites and conformers are taken to be faster than the step. One calculator jumped between all these structures, which is the likely cause of any warning on its trajectory's energy.", "known_errors": ["Against 15 barriers of small molecules on Ru, Rh, Ir and NiAl, derived from measurements (three are those of functionals that match molecular beams, one of them RPBE), the mean absolute error was 0.41 eV (46% of the mean size) in rev-vdW-DF2, 0.50 (55%) in r²SCAN+rVV10, 0.35 (39%) in optB88-vdW and 0.16 (18%) in RPBE. On average rev-vdW-DF2 put the 7 from the gas 0.56 eV (77%) too low, the 5 splittings on the surface 0.29 eV (31%) too low and the 3 recombinations 0.28 eV (22%) too high. In rev-vdW-DF2, 29 differences between them of over 0.2 eV (0.87 on average) were 58% off, and 86% had the right sign. So rev-vdW-DF2 missed our pass mark (0.2 eV and 25%, with differences under 50% off and 85% right in sign). RPBE met it. Trends between faces are barely tested. No measured case had a halogen, a precursor or a large ligand, or was on Mo or a silicide.", "In all 26 whole reactions that were checked against tabulated enthalpies (of metal halides, carbonyls and RuO₄), all four methods put the way from the gaseous precursor to the film too far uphill, by a mean 1.6 to 1.9 eV a molecule (47% to 57% of the mean size). Their spread doesn't show this error, and how it's shared among the steps is unknown.", "A random 162 steps were searched again on PET-MAD alone, about three times as hard and from another seed. In rev-vdW-DF2 its top was over 0.1 eV lower (about 14% of a typical barrier) in 24, and that much higher in 11. Only 10 of the lower ones were converged saddles that lead to the products, and those were at most 0.5 eV lower.", "As a test of the program alone, VASP made r²SCAN+rVV10 single points on the same structures for 1099 steps of smaller fragments without spin. Its barriers differed from our DFT code's by a mean 0.004 eV (0.6% of their mean size), and by at most 0.03."], "outcome": "On the lowest proposed path DFT found no saddle, and its start relaxed straight to the products. The top is no stationary point: DFT relaxed it with its reacting coordinates held where PET-MAD's path was highest, and with springs on any other bond within the adsorbate that was about to part.", "top_above_the_reactants_eV": {"rev-vdW-DF2": 0.58, "r²SCAN+rVV10": 0.64, "optB88-vdW": 0.59, "RPBE": 0.62, "range": "0.06 eV, 10% of their mean size (0.06 eV without RPBE)"}, "top_above_the_free_molecule_eV": {"rev-vdW-DF2": -2.13, "r²SCAN+rVV10": -2.24, "optB88-vdW": -2.23, "RPBE": -0.97, "range": "1.27 eV, 67% of their mean size (0.11 eV without RPBE)", "signs": "agree"}, "reaction_energy_eV": {"rev-vdW-DF2": 0.09, "r²SCAN+rVV10": 0.12, "optB88-vdW": 0.12, "RPBE": 0.04, "range": "0.08 eV, of values near zero (0.03 eV without RPBE)", "signs": "agree"}, "rates": {"about": "By transition-state theory, at kT/h over the highest in free energy of the top and the two sides, with no tunnelling, diffusion or count of equivalent paths. Where two fragments meet, a constant is per site, and is to be multiplied by both coverages. The adsorbate's atoms vibrate harmonically on a rigid slab, with imaginary modes and those under 50 cm⁻¹ raised to that, which understates the entropy of what is loosely bound.", "°C": [200, 300, 400], "forward": {"rev-vdW-DF2_zero_point_change_to_the_top_eV": -0.03, "rev-vdW-DF2_prefactor_over_the_top_at_300_°C_per_s": "4.0e+12", "log10_rate_constant_per_s": {"rev-vdW-DF2": [6.8, 7.8, 8.5], "r²SCAN+rVV10": [6.1, 7.2, 8.0], "optB88-vdW": [6.7, 7.7, 8.5], "RPBE": [6.3, 7.4, 8.2], "range": [0.7, 0.6, 0.5], "range_without_RPBE": [0.7, 0.6, 0.5]}}, "backward": {"rev-vdW-DF2_zero_point_change_to_the_top_eV": 0.02, "rev-vdW-DF2_prefactor_over_the_top_at_300_°C_per_s": "1.4e+12", "log10_rate_constant_per_s": {"rev-vdW-DF2": [6.7, 7.7, 8.3], "r²SCAN+rVV10": [6.4, 7.4, 8.1], "optB88-vdW": [7.0, 7.9, 8.5], "RPBE": [5.8, 6.9, 7.7], "range": [1.2, 1.0, 0.8], "range_without_RPBE": [0.6, 0.5, 0.4]}}, "from_the_gas": {"about": "Of an ideal gas that is trapped at every collision, and then either leaves or takes this step, on 15 sites a nm².", "collisions_per_site_and_s_at_10_Pa": [6500.0, 5900.0, 5400.0], "log10_chance_per_collision": {"rev-vdW-DF2": [0.0, 0.0, 0.0], "r²SCAN+rVV10": [0.0, 0.0, 0.0], "optB88-vdW": [0.0, 0.0, 0.0], "RPBE": [0.0, 0.0, 0.0], "range": [0.0, 0.0, 0.0], "range_without_RPBE": [0.0, 0.0, 0.0]}}}, "in_rev-vdW-DF2": {"apart": {"Al(CH3CH(CH2)CH3)Cl2*": "Al to 1 Al; Cl to 1 Al (×2)", "AlCl2*": "Al to 2 Al; Cl to 1 Al", "CH3CH(CH2)CH3*": "C to 1 Al"}, "along_the_path": {"top": {"eV_against_the_top_on_the_structures_mesh": 0.0, "parting_Al1–C2_Å": 2.71, "bonded": "Al to 1 Al; C to 1 Al; Cl to 1 Al"}, "after": {"eV_against_the_top_on_the_structures_mesh": -0.46, "parting_Al1–C2_Å": 4.49, "bonded": "Al to 2 Al; C to 1 Al; H to 1 Al; Cl to 1 Al"}}, "at_the_top": {"bonds_to_the_slab_Å": {"Al1–Al(s)": [2.51], "C2–Al(s)": [2.04], "Cl16–Al(s)": [2.39]}, "own_bonds_Å": {"C2–C5": 1.55, "C5–C7": 1.53, "C5–C11": 1.53, "Al1–Cl15": 2.12, "Al1–Cl16": 2.34}, "bader_charge_e": -1.48, "bader_charges_e": {"Al1": 1.02, "C2": -0.66, "C5": 0.08, "C7": 0.02, "C11": 0.02, "Cl15": -0.81, "Cl16": -0.89}, "work_function_eV": {"clean": 4.22, "with_it": 4.45}, "largest_move_of_a_slab_atom_Å": 0.2, "wavenumbers_cm-1": "34 36 49 53 67 73 101 110 137 161 176 188 235 244 302 307 382 416 521 537 640 807 892 932 936 962 1013 1110 1150 1184 1279 1297 1344 1365 1399 1427 1434 1447 1449 2773 2789 2859 2905 2927 2967 2992 2995 3000", "structure_Å": "Al1 0.00 0.00 2.45; C2 1.82 2.00 2.23; H3 0.72 2.13 2.40; H4 2.13 0.99 2.57; C5 2.53 3.04 3.13; H6 2.63 3.99 2.56; C7 1.71 3.35 4.39; H8 2.22 4.09 5.02; H9 1.55 2.44 4.98; H10 0.72 3.76 4.12; C11 3.93 2.56 3.51; H12 3.88 1.65 4.12; H13 4.47 3.33 4.08; H14 4.53 2.33 2.61; Cl15 0.24 -0.63 4.46; Cl16 -1.96 1.28 2.40; Al(s) 0.42 -0.40 0.00; Al(s) 1.99 2.06 0.20; Al(s) -1.97 1.30 0.02"}}, "notes": ["Another path has a saddle in rev-vdW-DF2, at +0.31 eV from this top.", "No barrier was sought between the gas and its adsorbed state."], "run_times": ["a search for a fragment's poses with the learned potential PET-MAD (100 atoms): 961 s on 16 vCPUs (Intel Xeon).", "a search for a step's saddles with the learned potential PET-MAD, 2 runs (100 atoms): 1,704 to 2,688 s each on 16 vCPUs (AMD EPYC, Intel Xeon).", "rev-vdW-DF2 search for a saddle and its ends in our DFT code, with the learned potential PET-MAD choosing the steps, 4 runs (100 atoms): 818 to 2,412 s each on 16 vCPUs (Intel Xeon).", "rev-vdW-DF2 relaxation of a slab in our DFT code (84 atoms): 53 s on 16 vCPUs (Intel Xeon).", "rev-vdW-DF2 single point on a slab in our DFT code, with a search for lower electronic states, 3 runs (84 to 100 atoms): 37 to 846 s each on 16 vCPUs (AMD EPYC, Intel Xeon).", "r²SCAN+rVV10 single point on a slab in our DFT code, with a search for lower electronic states, 2 runs (84 to 100 atoms): 130 to 163 s each on 16 vCPUs (AMD EPYC).", "optB88-vdW single point on a slab in our DFT code, with a search for lower electronic states, 2 runs (84 to 100 atoms): 54 to 73 s each on 16 vCPUs (AMD EPYC, Intel Xeon).", "RPBE single point on a slab in our DFT code, with a search for lower electronic states, 2 runs (84 to 100 atoms): 44 to 48 s each on 16 vCPUs (Intel Xeon).", "searches for saddles and their ends with a learned potential, and not DFT (100 atoms): 29 s on one shared H100.", "rev-vdW-DF2 force constants of an adsorbate by finite differences in our DFT code, 3 runs (100 atoms): 590 to 1,630 s each on 16 vCPUs (AMD EPYC, Intel Xeon)."]}